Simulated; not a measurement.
{"formula": "Rb2SrThSe4", "space_group": "P2/m", "property": "Bader charges", "method": {"name": "r²SCAN+rVV10, with Bader's analysis of the density", "program": "our DFT code", "known_error": "In our tests on over 100 crystals, our DFT code's and VASP's mean charges of an element differed by 0.01 e in the median, and by about 0.3 e at most, in perchlorates, where our DFT code's match a calculation with all the electrons."}, "notes": ["A Bader charge is not an oxidation state: in a salt it's usually smaller, and in an alloy it also counts how the atoms share the space.", "Our own script averages the atoms' charges, and gives any maximum of the density on a bond between two like atoms of a non-metal or metalloid to those atoms.", "The values leave out spin–orbit coupling.", "The remaining notes are on the crystal's structure and ground state.", "The gap in r²SCAN+rVV10 is typically 20 to 30% too narrow, by our tests."], "structure": {"cell": {"a": 7.667, "b": 4.425, "c": 8.277, "beta": 107.81}, "sites": [["Rb", "1a", 0, 0, 0], ["Rb", "1e", 0.5, 0.5, 0], ["Sr", "1f", 0, 0.5, 0.5], ["Th", "1g", 0.5, 0, 0.5], ["Se", "2m", 0.2554, 0, 0.7049], ["Se", "2n", 0.2809, 0.5, 0.2969]], "relaxed_in": "r²SCAN+rVV10", "starting_structure": "a calculated one from the Alexandria database"}, "values": {"mean_charges_e": {"Rb": 0.79, "Sr": 1.5, "Th": 2.26, "Se": -1.34}, "mean_basin_volumes_Å3": {"Rb": 29.3, "Sr": 19.5, "Th": 22.6, "Se": 41.7}}, "ground_state": {"method": "r²SCAN+rVV10", "program": "our DFT code", "energy_above_hull_meV_per_atom": 1, "magnetic_order": "none"}, "run_times": {"this_property": ["Our DFT code, r²SCAN+rVV10 single point with Bader charges (8 atoms, 140 k-points): 37 s on 4 vCPUs (Intel Xeon)."]}}